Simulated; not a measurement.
{"formula": "SnS2", "space_group": "P-3m1", "property": "self-trapping of a carrier as a small polaron", "of": {"carrier": "electron"}, "method": {"name": "r²SCAN+rVV10 supercell at one k-point, searched from several distortions in PBEsol, with the carrier's self-interaction avoided by taking its energy from an orbital of the distorted, neutral cell and its forces from a run with a twentieth of it, and corrected for the cell's size", "program": "VASP 6.6.1, with our DFT code for the permittivities, and pydefect 0.10.1 for the correction", "known_error": "In 34 cases in oxides and halides, of which only three were free holes, it agreed with measurement on whether a carrier traps itself."}, "notes": ["A starting distortion around a single atom was calculated for Sn, and for no other element.", "The values leave out spin–orbit coupling.", "The remaining notes are on the crystal's structure and ground state.", "The gap in r²SCAN+rVV10 is typically 20 to 30% too narrow, by our tests."], "values": {"trapping_energy_eV": 0.0}, "structure": {"cell": {"a": 3.661, "c": 5.965}, "sites": [["Sn", "1a", 0, 0, 0], ["S", "2d", "1/3", "2/3", 0.2455]], "relaxed_in": "r²SCAN+rVV10", "starting_structure": "a calculated one from the Materials Project"}, "ground_state": {"method": "r²SCAN+rVV10", "program": "our DFT code", "energy_above_hull_meV_per_atom": 0, "magnetic_order": "none"}, "notes_on_the_results": {"notes": ["The supercell has 54 atoms, and its images lie 11.0 Å apart. In that cell, at one mean-value k-point, away from Γ, VASP relaxed two starting distortions with PBEsol, and then with r²SCAN+rVV10 the lowest that stayed localised and the likeliest that didn't. In r²SCAN+rVV10, at that k-point, the undistorted cell's lowest empty orbital is 53% on Sn and 47% on S, counting only what lies within spheres about the atoms, which would miss much of it if it is s-like.", "No self-trapped electron was found. Held on a single Sn (one with 6 S neighbours), it costs 0.19 eV more than a free electron at the conduction-band bottom, and is on the verge of spreading out. So the trapping energy is given as 0. A large polaron, wider than the cell, isn't ruled out."]}, "run_times": {"this_property": ["Our DFT code, r²SCAN single point, 2 runs (3 atoms): 4 s (196 k-points) and 5 s (700 k-points) on 4 vCPUs (AMD EPYC).", "Our DFT code, r²SCAN single point with band energies, 3 runs (3 atoms, 196 k-points): from 3 s (bands at 32 k-points) to 4 s (bands at 15 k-points) on 4 vCPUs (AMD EPYC), summing to 11 s.", "Our DFT code, r²SCAN DFPT Γ-point phonons, permittivity and Born charges with their ground state (3 atoms, 243 k-points, 243-point k-mesh for the density and further k-points of its own for the field's response): 14 s on 4 vCPUs (AMD EPYC).", "pydefect, finite-size charge corrections, 4 runs: 2 to 4 s each on 4 vCPUs (AMD EPYC), summing to 12 s."]}}